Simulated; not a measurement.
{"title": "Co-reactant's ligand exchange, on α-cristobalite SiO₂(101) with 4.9 single silanols per nm²: first Co(iPr-amd)₂ binds at O–H and loses iPr-amd as HiPr-amd; and in this step H₂O replaces the grafted group's iPr-amd with OH, releasing HiPr-amd, helped by one H₂O from the gas, which passes the proton on", "sort": "co-reactant's ligand exchange", "process": "Steps of this sort occur in a co-reactant's half-cycle of atomic layer deposition. These molecules and this surface are one of many combinations that were calculated for comparison, and need not be a working process.", "equation": "O–Co(iPr-amd)* + H₂O + H₂O → O–Co(OH)* + HiPr-amd + H₂O", "notation": "A star marks what is bound to the surface. The atoms before a grafted atom count the surface's hydrogens that its ligands have taken, and it may be bonded to more. iPr-amd is N,N'-diisopropylacetamidinato. Energies from the gas include the helping molecule's own adsorption.", "surface": "α-cristobalite SiO₂(101) with 4.9 single silanols per nm², carrying the product of O–H* + Co(iPr-amd)₂ → O–Co(iPr-amd)* + HiPr-amd. As first prepared, its Co atom was bonded to one O and one OH of the face's own", "molecules": ["Co(iPr-amd)₂, bis(N,N'-diisopropylacetamidinato)cobalt", "H₂O, water", "HiPr-amd, N,N'-diisopropylacetamidine"], "series": [{"series": "on α-cristobalite SiO₂(101) with 4.9 single silanols per nm²: first M(iPr-amd)₂ binds at O–H and loses iPr-amd as HiPr-amd; and in this step H₂O replaces the grafted group's iPr-amd with OH, releasing HiPr-amd, helped by one H₂O from the gas, which passes the proton on", "what_changes": "the central atom M", "here": "Co"}, {"series": "on α-cristobalite SiO₂(101) with 4.9 single silanols per nm²: first CoL₂ binds at O–H and loses L as HL; and in this step H₂O replaces the grafted group's L with OH, releasing HL, helped by one H₂O from the gas, which passes the proton on", "what_changes": "the ligand L", "here": "iPr-amd"}, {"series": "on α-cristobalite SiO₂(101) with 4.9 single silanols per nm²: first Co(iPr-amd)₂ binds at O–H and loses iPr-amd as HiPr-amd; and in this step H₂O replaces the grafted group's iPr-amd with OH, releasing HiPr-amd, with or without a helper, whose own adsorption counts in energies from the gas", "what_changes": "the helping molecule", "here": "one H₂O from the gas, which passes the proton on"}], "method": {"slab": "The slab was cut from the bulk crystal, with two sheets of tetrahedra. Its lowest layers are held at the bulk's places, and their cut bonds are capped with H. Its top was annealed with the learned potential PET-MAD-S 1.6, and r²SCAN+rVV10 then chose among several forms. The cell has r²SCAN+rVV10's own lattice constants. For this record DFT relaxed all but the 40 held atoms of the slab's 139 (CoSi₃₂C₈H₃₂N₂O₆₄), in a periodic cell of 12.86 by 12.86 Å at 99° (1.63 nm²) that is 27.5 Å high.", "dft": "Plane-wave PAW DFT in our DFT code, with a cutoff of 540 eV (around which the plane waves fade out), the Γ point alone, Gaussian smearing of 0.01 eV and a dipole correction. Each gas is one molecule in a box, at the same cutoff. Structures were converged on r²SCAN+rVV10's own forces, to 0.03 eV/Å unless a doubt says otherwise, by our optimiser, in which a learned potential only chooses the next point. Each energy is then a single point with a search for lower electronic states, magnetic ones included. The values in HSE06-D3(BJ), rev-vdW-DF2, RPBE and ωB97M-V are such single points on r²SCAN+rVV10's structures, and not those methods' own minima or saddles. RPBE has no dispersion term, so can put a state that dispersion binds, as it does a large adsorbed molecule, far too high.", "search": "Paths were searched with the potential PET-MAD (PET-MAD-S 1.6, learned from r²SCAN without spin), with D3(BJ) added. From 2 choices of reacting atoms it relaxed 314 poses with the bonds half made, tried to climb from 41 of them to saddles, and drove the bonds from 20 other starts, and found 54 paths, repeats included. A second learned potential made 171 further searches for saddles and relaxed 200 poses of the adsorbed gas. The path that is given began as the second potential's proposal. 6 of the lowest paths were then tried in DFT. The record gives one that runs downhill from the gas if there is one, and otherwise the lowest, preferring those without side reactions. Each saddle has a negative curvature in DFT, and was followed down on both sides. A lower path, or another reaction altogether, may exist. Any barrier between the gas and the path's start wasn't searched for in DFT.", "zero_point_terms": "They are harmonic, from the vibrations of 17 atoms at and around the reacting bonds, with all the others held. Each is for r²SCAN+rVV10's own states, and needn't suit a method whose value is between others. None is given for a value whose free molecule isn't wholly among those atoms.", "warnings": "The optimiser's points go through the program's interface for dynamics, which can warn of a trajectory's energy whenever the search jumps to an unrelated structure. A real change of electronic state at a given structure shows against its single point, and is then listed as a doubt."}, "known_errors": ["This sort of step missed our check against measurements. Against 4 measured apparent activation energies, of silanes with silica's OH and of water with Al–CH₃, with zero-point terms added, r²SCAN+rVV10 was off by 0.27 eV on average (31% of their mean size), and too low in 2. On the same structures the error was 0.26 eV (30%) in HSE06-D3(BJ), 0.28 eV (33%) in rev-vdW-DF2, 0.48 eV (56%) in RPBE. Of 5 differences over 0.3 eV between those cases, r²SCAN+rVV10 had the right sign in 3, and was off by 0.45 eV (55%) on average. One reference was measured in supercritical CO₂, and one is our slope through two measured rates. No barrier of a metal precursor, or on a nitride, was checked. As a rough test of energies, one molecule's ligand exchanges in r²SCAN+rVV10 released this share of a whole cycle's measured heat, which includes the film's condensation: 72% for Al₂O₃.", "In 97 random steps of this kind, searched with one potential, a second search with twice the tries found a path more than 0.1 eV lower, or one with no barrier, in 16, where barriers averaged 0.9 eV. Three slower ones hadn't ended, and neither search can find a mechanism that wasn't among its routes.", "On our structures, mostly of non-metals, VASP's single points repeated 133 of r²SCAN+rVV10's barriers to 0.008 eV on average (1% of their mean size), and 159 reaction energies to 0.012 eV (1%). A finer k-mesh moved such values by under 0.01 eV on average (under 1%), and by 0.17 eV at most.", "Energies are electronic ones, extrapolated to no smearing, with no zero-point, thermal or entropy terms and no spin–orbit coupling. They hold for this slab and coverage, and the slab's size wasn't varied for this case."], "doubts": ["Some of these results are doubtful; see the notes after them."], "reacting_bonds": {"site_and_mechanism": "at the grafted Co, with H₂O passing the proton on", "bonds_to_form": ["H141–O143", "H144–N116", "Co112–O140"], "bonds_to_break": ["O143–H144", "O140–H141"], "bonds_free_to_break_or_stay": ["Co112–N116", "Co112–N119"]}, "outcome": "One saddle was found on the path. The path's largest rise is from the path's end to the products apart.", "values": [{"quantity": "barrier", "definition": "The energy of the saddle less that of the adsorbed complex. The path itself starts 0.07 eV above the latter, and no barrier between those two was calculated.", "eV": {"r²SCAN+rVV10": 0.26, "HSE06-D3(BJ)": 0.32, "rev-vdW-DF2": 0.2, "RPBE": 0.29, "ωB97M-V": 0.43}, "agreement": "The slab's 4 methods with dispersion span 0.23 eV, or 88% of r²SCAN+rVV10's value.", "zero_point_term_to_add_eV": {"r²SCAN+rVV10": -0.17}}, {"quantity": "saddle's energy from the gas", "definition": "The energy of the saddle less that of the reactants apart. It's negative where the saddle lies below the gas's level.", "eV": {"r²SCAN+rVV10": -1.14, "HSE06-D3(BJ)": -0.95, "rev-vdW-DF2": -0.98, "RPBE": -0.23, "ωB97M-V": -0.89}, "agreement": "The slab's 4 methods with dispersion agree on the sign, and span 0.25 eV, or 22% of r²SCAN+rVV10's value. RPBE, without dispersion, has the same sign as r²SCAN+rVV10.", "zero_point_term_to_add_eV": {"r²SCAN+rVV10": 0.03}}, {"quantity": "reverse barrier", "definition": "The energy of the saddle less that of the path's end.", "eV": {"r²SCAN+rVV10": 0.31, "HSE06-D3(BJ)": 0.35, "rev-vdW-DF2": 0.3, "RPBE": 0.39, "ωB97M-V": 0.47}, "agreement": "The slab's 4 methods with dispersion span 0.17 eV, or 55% of r²SCAN+rVV10's value.", "zero_point_term_to_add_eV": {"r²SCAN+rVV10": -0.16}}, {"quantity": "largest rise", "definition": "Each method's own largest rise from one state to a later one, between the reactants and the products, among the states that it calculated. In r²SCAN+rVV10 it's from the path's end to the products apart.", "eV": {"r²SCAN+rVV10": 2.4, "HSE06-D3(BJ)": 2.35, "rev-vdW-DF2": 2.0, "RPBE": 0.54, "ωB97M-V": 2.44}, "agreement": "The slab's 4 methods with dispersion span 0.44 eV, or 18% of r²SCAN+rVV10's value."}, {"quantity": "adsorption energy", "definition": "The energy of the adsorbed complex less that of the reactants apart. It's negative where the gas binds, before it reacts. Only places near the reacting sites were searched.", "eV": {"r²SCAN+rVV10": -1.4, "HSE06-D3(BJ)": -1.27, "rev-vdW-DF2": -1.18, "RPBE": -0.52, "ωB97M-V": -1.32}, "agreement": "The slab's 4 methods with dispersion agree on the sign, and span 0.22 eV, or 16% of r²SCAN+rVV10's value. RPBE, without dispersion, has the same sign as r²SCAN+rVV10.", "zero_point_term_to_add_eV": {"r²SCAN+rVV10": 0.21}}, {"quantity": "reaction energy", "definition": "The energy of the products apart less that of the reactants apart. It's negative where the step releases energy. The surface after was relaxed from this path's end, and may not be in its lowest form.", "eV": {"r²SCAN+rVV10": 0.95, "HSE06-D3(BJ)": 1.05, "rev-vdW-DF2": 0.72, "RPBE": -0.09, "ωB97M-V": 1.08}, "agreement": "The slab's 4 methods with dispersion agree on the sign, and span 0.36 eV, or 38% of r²SCAN+rVV10's value. RPBE, without dispersion, has the opposite sign to r²SCAN+rVV10."}, {"quantity": "reaction energy to the lowest product found", "definition": "The same equation's energy, to the lowest product found, which DFT relaxed from a like state that this or another case had reached on the same face. This case's series take this value. In it Co112 is bonded to O98, O140 and O105; O140 is bonded to H142 and Co112.", "eV": {"r²SCAN+rVV10": 0.54, "HSE06-D3(BJ)": 0.63, "rev-vdW-DF2": 0.45, "RPBE": -0.33, "ωB97M-V": 0.63}, "agreement": "The slab's 4 methods with dispersion agree on the sign, and span 0.18 eV, or 33% of r²SCAN+rVV10's value. RPBE, without dispersion, has the opposite sign to r²SCAN+rVV10."}, {"quantity": "reaction energy before anything leaves", "definition": "The energy of the path's end less that of the reactants apart.", "eV": {"r²SCAN+rVV10": -1.45, "HSE06-D3(BJ)": -1.3, "rev-vdW-DF2": -1.27, "RPBE": -0.63, "ωB97M-V": -1.36}, "agreement": "The slab's 4 methods with dispersion agree on the sign, and span 0.18 eV, or 12% of r²SCAN+rVV10's value. RPBE, without dispersion, has the same sign as r²SCAN+rVV10.", "zero_point_term_to_add_eV": {"r²SCAN+rVV10": 0.19}}, {"quantity": "desorption energy of what leaves", "definition": "The energy of the products apart less that of the path's end. It includes the surface's relaxation afterwards, and no barrier to it was searched for.", "eV": {"r²SCAN+rVV10": 2.4, "HSE06-D3(BJ)": 2.35, "rev-vdW-DF2": 2.0, "RPBE": 0.54, "ωB97M-V": 2.44}, "agreement": "The slab's 4 methods with dispersion agree on the sign, and span 0.44 eV, or 18% of r²SCAN+rVV10's value. RPBE, without dispersion, has the same sign as r²SCAN+rVV10."}], "rate_constants": {"about": "log₁₀ of rates in s⁻¹ over one saddle at one site, by harmonic transition-state theory. Each takes its method's energies, and r²SCAN+rVV10's quantum vibrations of the atoms that the zero-point terms cover, with those under 50 cm⁻¹ raised to that. The spread is that of the methods with dispersion. It isn't the whole error, since tunnelling, other paths, anharmonic motion and the other atoms' entropy are left out. None is given where a barrier is too low for the theory, or from a molecule that the method binds by under 3kT. They haven't been checked against measurements, and aren't rates of growth or etching.", "tables": [{"of": "From the adsorbed complex over the saddle. The molecule can desorb instead, so this doesn't rank gases by how readily they react. The products lie above this saddle, so the whole step can be far slower.", "rates": [{"celsius": 100, "log10_per_second": {"r²SCAN+rVV10": 11.0, "HSE06-D3(BJ)": 10.1, "rev-vdW-DF2": null, "RPBE": 10.5, "ωB97M-V": 8.7}}, {"celsius": 200, "log10_per_second": {"r²SCAN+rVV10": 11.2, "HSE06-D3(BJ)": 10.5, "rev-vdW-DF2": null, "RPBE": 10.8, "ωB97M-V": 9.4}}, {"celsius": 300, "log10_per_second": {"r²SCAN+rVV10": 11.3, "HSE06-D3(BJ)": 10.7, "rev-vdW-DF2": null, "RPBE": 11.0, "ωB97M-V": 9.8}}, {"celsius": 400, "log10_per_second": {"r²SCAN+rVV10": 11.4, "HSE06-D3(BJ)": 10.9, "rev-vdW-DF2": null, "RPBE": 11.1, "ωB97M-V": 10.1}}]}, {"of": "Backwards from the path's end over the saddle. The molecule can desorb instead, so this doesn't rank gases by how readily they react.", "rates": [{"celsius": 100, "log10_per_second": {"r²SCAN+rVV10": 10.1, "HSE06-D3(BJ)": 9.5, "rev-vdW-DF2": 10.3, "RPBE": 9.0, "ωB97M-V": 7.9}, "spread_in_decades": 2.4}, {"celsius": 200, "log10_per_second": {"r²SCAN+rVV10": 10.5, "HSE06-D3(BJ)": 10.1, "rev-vdW-DF2": 10.6, "RPBE": 9.6, "ωB97M-V": 8.8}, "spread_in_decades": 1.8}, {"celsius": 300, "log10_per_second": {"r²SCAN+rVV10": 10.7, "HSE06-D3(BJ)": 10.4, "rev-vdW-DF2": 10.9, "RPBE": 10.0, "ωB97M-V": 9.4}, "spread_in_decades": 1.5}, {"celsius": 400, "log10_per_second": {"r²SCAN+rVV10": 10.9, "HSE06-D3(BJ)": 10.6, "rev-vdW-DF2": 11.1, "RPBE": 10.3, "ωB97M-V": 9.8}, "spread_in_decades": 1.3}]}]}, "states": {"about": "All of these are r²SCAN+rVV10's, unless a key names another method. An atom's number is its place in the cell, and a bonded neighbour is any atom within about 1.3 times the sum of the covalent radii, which at a saddle can be a mere contact. Energies count from the surface before the step, with any arriving gas far away. An imaginary wavenumber is from DFT's curvature along a direction that the optimiser's model gave, so its size is a lower limit. Stiff vibrations are the harmonic ones above 1300 cm⁻¹, of the atoms around the reacting bonds alone. Atoms' moments are Hirshfeld's. A slab's gap and edges are those of the whole thin slab at its k-points, surface states and underside included, so they aren't the material's own. Where a molecule has no bound empty level, its LUMO is a state of its box. The dipole is the whole cell's, and is positive where its positive end is on top.", "in_order": [{"state": "the surface before the step", "is": "a minimum", "lengths_Å": {"Co112–N116": 1.99, "Co112–N119": 2.04}, "stiff_vibrations_per_cm": [1304, 1319, 1354, 1439, 1521, 2979, 3031, 3670], "bonded_neighbours_Å": {"Co112": "O98 1.86, O104 2.14, N116 1.99, N119 2.04", "N116": "C117 1.32, C114 1.45, Co112 1.99", "N119": "C117 1.35, C120 1.47, Co112 2.04"}, "bader_charges_e": {"Co112": 1.29, "N116": -1.31, "N119": -1.27}, "moments_muB": {"cell": 3.0, "Co112": 2.62}, "gap_eV": {"r²SCAN+rVV10": 2.12, "HSE06-D3(BJ)": 4.25}, "band_edges_from_the_vacuum_eV": {"r²SCAN+rVV10": {"highest_filled": -4.56, "lowest_empty": -2.43}, "HSE06-D3(BJ)": {"highest_filled": -5.47, "lowest_empty": -1.22}}, "dipole_e_Å": 0.51}, {"state": "the first arriving gas", "is": "a molecule of H₂O", "lengths_Å": {"O140–H141": 0.96}, "stiff_vibrations_per_cm": [1642, 3811, 3913], "bonded_neighbours_Å": {"O140": "H141 0.96, H142 0.96", "H141": "O140 0.96"}, "bader_charges_e": {"O140": -1.13, "H141": 0.57}, "homo_lumo_gap_eV": {"r²SCAN+rVV10": 7.22, "HSE06-D3(BJ)": 7.97}}, {"state": "the second arriving gas", "is": "a molecule of H₂O", "lengths_Å": {"O143–H144": 0.96}, "stiff_vibrations_per_cm": [1642, 3811, 3913], "bonded_neighbours_Å": {"O143": "H144 0.96, H145 0.96", "H144": "O143 0.96"}, "bader_charges_e": {"O143": -1.13, "H144": 0.57}, "homo_lumo_gap_eV": {"r²SCAN+rVV10": 7.22, "HSE06-D3(BJ)": 7.97}}, {"state": "the adsorbed complex", "is": "a minimum off the path, the lowest that was found with the gas whole, which may lie at another site", "energy_eV": -1.4, "lengths_Å": {"H141–O143": 2.87, "O143–H144": 0.96, "O140–H141": 0.97, "O140–Co112": 2.22, "O143–H108": 1.64}, "bonded_neighbours_Å": {"H108": "O104 1.00", "Co112": "O98 1.93, O104 2.17, N116 1.99, N119 2.10", "O140": "H142 0.97, H141 0.97", "H141": "O140 0.97", "O143": "H144 0.96, H145 0.97", "H144": "O143 0.96"}, "bader_charges_e": {"H108": 0.67, "Co112": 1.33, "O140": -1.2, "H141": 0.61, "O143": -1.19, "H144": 0.59, "sum over the atoms from the gas": 0.04}, "moments_muB": {"cell": 3.0, "Co112": 2.63}, "gap_eV": {"r²SCAN+rVV10": 2.09, "HSE06-D3(BJ)": 4.36}, "dipole_e_Å": 0.56}, {"state": "the path's start", "is": "a minimum", "energy_eV": -1.33, "lengths_Å": {"H141–O143": 1.64, "H144–N116": 1.71, "Co112–O140": 2.02, "O143–H144": 1.01, "O140–H141": 1.0, "Co112–N116": 2.23, "Co112–N119": 1.97}}, {"state": "the saddle", "is": "a saddle", "energy_eV": -1.14, "lengths_Å": {"H141–O143": 1.28, "H144–N116": 1.25, "Co112–O140": 1.96, "O143–H144": 1.25, "O140–H141": 1.14, "Co112–N116": 2.48, "Co112–N119": 1.97}, "angles_deg": {"H144–O143–H141": 93, "O140–H141–O143": 164, "O143–H144–N116": 176, "Co112–N116–H144": 83, "H141–O140–Co112": 105, "N116–Co112–O140": 95, "N119–Co112–O140": 115}, "imaginary_wavenumber_per_cm": 973, "bonded_neighbours_Å": {"Co112": "O98 1.92, O140 1.96, O104 2.20, N119 1.97", "N116": "H144 1.25, C117 1.35, C114 1.47", "N119": "C117 1.32, C120 1.46, Co112 1.97", "O140": "H142 0.97, H141 1.14, Co112 1.96", "H141": "O140 1.14", "O143": "H145 0.96, H144 1.25", "H144": "N116 1.25, O143 1.25"}, "bader_charges_e": {"Co112": 1.33, "N116": -1.26, "N119": -1.28, "O140": -1.27, "H141": 0.65, "O143": -1.2, "H144": 0.57}, "moments_muB": {"cell": 3.0, "Co112": 2.63}, "gap_eV": {"r²SCAN+rVV10": 2.16, "HSE06-D3(BJ)": 4.5}, "dipole_e_Å": 0.41}, {"state": "the path's end", "is": "a minimum", "energy_eV": -1.45, "lengths_Å": {"H141–O143": 1.01, "H144–N116": 1.03, "Co112–O140": 1.88, "O143–H144": 1.85, "O140–H141": 1.56, "Co112–N116": 2.92, "Co112–N119": 2.0}, "bonded_neighbours_Å": {"Co112": "O140 1.88, O98 1.93, O104 2.15, N119 2.00", "N116": "H144 1.03, C117 1.34, C114 1.47", "N119": "C117 1.32, C120 1.47, Co112 2.00", "O140": "H142 0.96, Co112 1.88", "H141": "O143 1.01", "O143": "H145 0.96, H141 1.01", "H144": "N116 1.03"}, "bader_charges_e": {"Co112": 1.32, "N116": -1.27, "N119": -1.27, "O140": -1.26, "H141": 0.64, "O143": -1.22, "H144": 0.49}, "moments_muB": {"cell": 3.0, "Co112": 2.63, "O140": 0.11}, "gap_eV": {"r²SCAN+rVV10": 2.19, "HSE06-D3(BJ)": 4.61}, "dipole_e_Å": 0.4}, {"state": "the surface after the step", "is": "a minimum", "lengths_Å": {"Co112–O140": 1.76}, "stiff_vibrations_per_cm": [3767, 3794], "bonded_neighbours_Å": {"Co112": "O140 1.76, O98 1.84, O104 2.13", "O140": "H142 0.96, Co112 1.76"}, "bader_charges_e": {"Co112": 1.25, "O140": -1.16}, "moments_muB": {"cell": 3.0, "Co112": 2.58, "O140": 0.23}, "gap_eV": {"r²SCAN+rVV10": 1.84, "HSE06-D3(BJ)": 4.38}, "band_edges_from_the_vacuum_eV": {"r²SCAN+rVV10": {"highest_filled": -5.6, "lowest_empty": -3.75}, "HSE06-D3(BJ)": {"highest_filled": -7.06, "lowest_empty": -2.68}}, "dipole_e_Å": -0.23}, {"state": "the first leaving gas", "is": "a molecule of C₈H₁₈N₂", "lengths_Å": {"H144–N116": 1.01}, "stiff_vibrations_per_cm": [1349, 1366, 1513, 1669, 2943, 3055, 3608], "bonded_neighbours_Å": {"N116": "H144 1.01, C117 1.37, C114 1.46", "N119": "C117 1.28, C120 1.45", "H144": "N116 1.01"}, "bader_charges_e": {"N116": -1.21, "N119": -1.26, "H144": 0.38}, "homo_lumo_gap_eV": {"r²SCAN+rVV10": 4.92, "HSE06-D3(BJ)": 5.2}}, {"state": "the second leaving gas", "is": "a molecule of H₂O", "lengths_Å": {"H141–O143": 0.96}, "stiff_vibrations_per_cm": [1641, 3811, 3912], "bonded_neighbours_Å": {"H141": "O143 0.96", "O143": "H141 0.96, H145 0.96"}, "bader_charges_e": {"H141": 0.57, "O143": -1.13}, "homo_lumo_gap_eV": {"r²SCAN+rVV10": 7.22, "HSE06-D3(BJ)": 7.97}}]}, "structures": {"about": "Positions in Å of the reacting groups and the atoms that hold them, with the vacuum along +z. The slab is periodic in its plane, so two bonded atoms may be printed a cell apart. The minima and saddles are r²SCAN+rVV10's.", "the path's start": "O98 1.49 11.56 13.71; O104 4.67 11.65 14.17; Co112 2.69 11.28 15.20; C113 -0.47 9.26 15.97; C114 -0.42 10.68 16.54; C115 -1.25 11.62 15.67; N116 0.98 11.09 16.61; C117 1.34 12.30 17.04; C118 0.50 13.17 17.93; N119 2.53 12.68 16.58; C120 3.20 13.88 17.04; C121 4.10 14.43 15.94; C122 4.01 13.60 18.31; H123 -0.05 9.26 14.96; H124 -1.50 8.91 15.91; H125 0.10 8.56 16.58; H126 -0.86 10.65 17.56; H127 -2.27 11.24 15.54; H128 -1.32 12.62 16.10; H129 -0.78 11.70 14.69; H130 0.17 14.07 17.39; H131 -0.38 12.64 18.29; H132 1.08 13.51 18.79; H133 2.45 14.65 17.27; H134 4.55 15.38 16.25; H135 4.91 13.73 15.72; H136 3.54 14.60 15.02; H137 4.51 14.51 18.66; H138 3.38 13.22 19.11; H139 4.77 12.85 18.09; O140 3.69 9.61 15.74; H141 3.28 9.19 16.54; H142 4.04 8.95 15.11; O143 2.33 9.10 17.87; H144 1.79 9.87 17.50; H145 2.76 9.45 18.66", "the saddle": "O98 1.48 11.55 13.73; O104 4.66 11.66 14.17; Co112 2.73 11.30 15.17; C113 -0.69 9.28 16.10; C114 -0.62 10.72 16.59; C115 -1.37 11.63 15.62; N116 0.79 11.09 16.69; C117 1.19 12.34 16.99; C118 0.32 13.32 17.74; N119 2.40 12.65 16.57; C120 3.07 13.88 17.00; C121 4.05 14.34 15.93; C122 3.78 13.66 18.33; H123 -0.25 9.21 15.10; H124 -1.73 8.96 16.03; H125 -0.15 8.61 16.76; H126 -1.10 10.77 17.58; H127 -2.38 11.26 15.44; H128 -1.46 12.66 15.99; H129 -0.83 11.66 14.67; H130 0.07 14.18 17.11; H131 -0.60 12.85 18.08; H132 0.85 13.70 18.61; H133 2.32 14.67 17.12; H134 4.49 15.30 16.21; H135 4.86 13.62 15.82; H136 3.56 14.46 14.97; H137 4.27 14.57 18.67; H138 3.08 13.33 19.11; H139 4.54 12.88 18.21; O140 3.63 9.68 15.79; H141 3.02 9.32 16.68; H142 3.92 8.98 15.19; O143 2.16 9.22 17.62; H144 1.49 10.18 17.19; H145 2.57 9.47 18.45", "the path's end": "O98 1.43 11.52 13.79; O104 4.68 11.66 14.19; Co112 2.79 11.33 15.15; C113 -1.12 9.48 16.54; C114 -1.01 10.98 16.77; C115 -1.66 11.75 15.62; N116 0.42 11.31 16.87; C117 0.97 12.53 16.92; C118 0.14 13.67 17.47; N119 2.21 12.68 16.50; C120 2.93 13.91 16.87; C121 4.00 14.25 15.85; C122 3.55 13.74 18.26; H123 -0.67 9.22 15.59; H124 -2.18 9.20 16.51; H125 -0.62 8.92 17.33; H126 -1.50 11.24 17.72; H127 -2.68 11.39 15.46; H128 -1.71 12.82 15.80; H129 -1.08 11.58 14.71; H130 0.03 14.46 16.72; H131 -0.84 13.32 17.78; H132 0.65 14.10 18.33; H133 2.22 14.75 16.90; H134 4.45 15.22 16.09; H135 4.79 13.50 15.84; H136 3.58 14.33 14.84; H137 4.09 14.64 18.56; H138 2.80 13.52 19.01; H139 4.26 12.90 18.24; O140 3.53 9.71 15.77; H141 2.64 9.15 16.92; H142 3.87 9.07 15.13; O143 1.94 9.02 17.63; H144 1.05 10.50 16.97; H145 2.40 9.17 18.46"}, "notes_on_the_results": {"doubts": ["The path was built on another form of the surface, to which the potential relaxed it. In DFT that lies 0.40 eV above the prepared one, whose place it takes as the reference.", "The search met a form of the surface 0.39 eV below the one that it began from, and energies count from the lower. A state that doesn't share that form may be too high by about as much."]}, "run_times": ["search for the lowest product with the learned potential PET-MAD and D3(BJ), 2 runs (145 to 167 atoms): 858 to 1,421 s each on 16 vCPUs (AMD EPYC).", "first guesses at the step's saddles with the learned potential PET-MAD and D3(BJ), 2 runs (145 to 167 atoms): 777 to 928 s each on 16 vCPUs (AMD EPYC).", "relaxations with a learned potential, and not DFT, 3 runs (114 to 145 atoms): 30 to 43 s each on one shared H100.", "checks of the proposed structures with the learned potential PET-MAD and D3(BJ), 3 runs (145 to 167 atoms): 275 to 2,074 s each on 8 vCPUs (AMD EPYC, Intel Xeon).", "r²SCAN+rVV10 relaxation in our DFT code, with the learned potential PET-MAD choosing the steps, 19 runs (112 to 145 atoms): 32 to 1,814 s each on 16 vCPUs (AMD EPYC, Intel Xeon).", "r²SCAN+rVV10 single point in our DFT code, with a search for lower electronic states, 22 runs (112 to 145 atoms): 43 to 1,788 s each on 16 vCPUs (AMD EPYC, AMD EPYC 9755, Intel Xeon, Intel Xeon 6975P-C, Intel Xeon Platinum 8375C).", "r²SCAN+rVV10 relaxation of a molecule in our DFT code, with the learned potential PET-MAD choosing the steps, 2 runs (55 atoms): 371 to 1,177 s each on 16 vCPUs (AMD EPYC).", "r²SCAN+rVV10 single point of a molecule in our DFT code, with a search for lower electronic states (55 atoms): 146 s on 16 vCPUs (Intel Xeon).", "search for the step's paths with the learned potential PET-MAD and D3(BJ) (145 atoms): 13,228 s on 16 vCPUs (AMD EPYC).", "searches for saddles and their ends with a learned potential, and not DFT, 3 runs (145 atoms): 20 to 518 s each on one shared H100.", "turning groups about their bonds, with no energies: 4 s on 4 vCPUs (Intel Xeon).", "r²SCAN+rVV10 relaxation of a molecule in our DFT code, with the learned potential PET-MAD choosing the steps, 4 runs (3 to 28 atoms): 12 to 70 s each on 8 vCPUs (AMD EPYC, Intel Xeon).", "r²SCAN+rVV10 single point of a molecule in our DFT code, with a search for lower electronic states, 4 runs (3 to 28 atoms): 15 to 83 s each on 8 vCPUs (AMD EPYC, Intel Xeon).", "r²SCAN+rVV10 search for saddles and their ends in our DFT code, with the learned potential PET-MAD choosing the steps (145 atoms): 15,867 s on 16 vCPUs (Intel Xeon).", "rev-vdW-DF2 single point in our DFT code, with a search for lower electronic states, 2 runs (114 to 139 atoms): 84 to 648 s each on 16 vCPUs (AMD EPYC, Intel Xeon).", "RPBE single point in our DFT code, with a search for lower electronic states, 2 runs (114 to 139 atoms): 72 to 102 s each on 16 vCPUs (AMD EPYC, Intel Xeon).", "HSE06-D3(BJ) single point in our DFT code, with a search for lower electronic states, 2 runs (114 to 139 atoms): 22 to 26 s each on one H100.", "ωB97M-V single point in our DFT code, with a search for lower electronic states, 2 runs (114 to 139 atoms): 56 to 70 s each on one H100.", "rev-vdW-DF2 single point of a molecule in our DFT code, with a search for lower electronic states, 3 runs (3 to 28 atoms): 11 to 62 s each on 8 vCPUs (AMD EPYC, Intel Xeon).", "RPBE single point of a molecule in our DFT code, with a search for lower electronic states, 3 runs (3 to 28 atoms): 6 to 24 s each on 8 vCPUs (AMD EPYC, Intel Xeon).", "HSE06-D3(BJ) single point of a molecule in our DFT code, with a search for lower electronic states, 2 runs (3 atoms): 12 to 22 s each on 8 vCPUs (AMD EPYC, Intel Xeon).", "ωB97M-V single point of a molecule in our DFT code, with a search for lower electronic states, 2 runs (3 atoms): 34 to 50 s each on 8 vCPUs (AMD EPYC, Intel Xeon).", "HSE06-D3(BJ) single point of a molecule in our DFT code, with a search for lower electronic states (28 atoms): 18 s on one H100.", "ωB97M-V single point of a molecule in our DFT code, with a search for lower electronic states (28 atoms): 17 s on one H100.", "rev-vdW-DF2 single points on 4 structures in our DFT code, with a search for lower electronic states (145 atoms): 1,209 s on 16 vCPUs (Intel Xeon).", "RPBE single points on 4 structures in our DFT code, with a search for lower electronic states (145 atoms): 467 s on 16 vCPUs (Intel Xeon 6975P-C).", "HSE06-D3(BJ) single points on 4 structures in our DFT code, with a search for lower electronic states (145 atoms): 124 s on one H100.", "ωB97M-V single points on 4 structures in our DFT code, with a search for lower electronic states (145 atoms): 250 s on one H100.", "r²SCAN+rVV10 force constants by finite differences in our DFT code, 5 runs (114 to 145 atoms): 2,698 to 5,011 s each on 16 vCPUs (Intel Xeon).", "r²SCAN+rVV10 force constants by finite differences in our DFT code, 3 runs (3 to 28 atoms): 35 to 804 s each on 8 vCPUs (AMD EPYC, AMD EPYC 9755, Intel Xeon)."]}